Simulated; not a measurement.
{"formula": "PdCr3S6", "space_group": "R-3", "property": "plasma frequency and Fermi velocity", "method": {"name": "r²SCAN", "program": "The DFT code and BoltzTraP2 26.3.1", "known_error": "In our tests on 28 metals, its plasma frequencies missed the measured ones by 13% in the median and were mostly too high, most of all in the magnets Fe and FeSn, at 1.7 and 2.6 times the measured."}, "notes": ["BoltzTraP2 interpolated the bands from 226 irreducible k-points. The sums over the Fermi surface are at 300 K, without spin–orbit coupling. The plasma frequency is Drude's, unscreened. All electrons are taken to have one mean free path λ, which isn't calculated. Correlations that make electrons heavier are left out.", "These are the figures of the magnetic order that is given, and can change much with that order.", "The remaining notes are on the crystal's structure and ground state.", "Without a U, r²SCAN can turn an insulating sulfide or selenide with moments into a metal, as r²SCAN did GaV₄S₈ in our tests, though most such metals had no gap in HSE06 either.", "r²SCAN can give a metal moments that are too large, or that the real one lacks, and can choose the wrong order."], "caution": "The crystal's structure or ground state is in some doubt; see the notes after the results.", "values": {"plasma_frequency_eV": 1.43, "rms_fermi_velocity_1e5_m_per_s": 1.95, "resistivity_times_mean_free_path_1e-16_ohm_m2": 54.2, "lowest_plasma_frequency_eV": 1.38, "highest_plasma_frequency_eV": 1.54, "resistivity_times_mean_free_path_along_best_axis_1e-16_ohm_m2": 50.0, "resistivity_times_mean_free_path_along_worst_axis_1e-16_ohm_m2": 56.5, "spin_polarisation_of_current_percent": -51}, "structure": {"cell": {"a": 5.947, "c": 17.275}, "sites": [["Pd", "3a", 0, 0, 0], ["Cr", "3b", 0, 0, 0.5], ["Cr", "6c", 0, 0, 0.1763], ["S", "18f", 0.0091, 0.3498, 0.7562]], "relaxed_in": "r²SCAN", "starting_structure": "a calculated one from the Alexandria database"}, "ground_state": {"method": "r²SCAN", "program": "dft", "energy_above_hull_meV_per_atom": 73, "magnetic_order": "ferrimagnetic", "kind_of_order_is_decided_in_this_method": false}, "notes_on_the_results": {"notes": ["The plasma frequency is 1.38 eV in the ab plane and 1.54 along c, with a root mean square of 1.43.", "The resistivity times λ is 56.5 × 10⁻¹⁶ Ω m² in the ab plane and 50.0 along c, with a harmonic mean of 54.2.", "The mean plasma frequency is 0.71 eV for the majority spin and 1.24 eV for the minority spin, which add in squares. In these sums the two spins have 0.03 and 0.33 states per eV and atom, with root-mean-square velocities of 3.47 and 1.77 × 10⁵ m/s. With one relaxation time, the current's spin polarisation is 51%, in favour of the minority spin.", "The remaining notes are on the crystal's structure and ground state.", "The magnetic order is undecided, since the lowest states are too close to rank with confidence."]}, "run_times": {"this_property": ["r²SCAN single point with band energies, 3 runs (10 atoms, 8×8×8 k-mesh, spin-polarised): from 15 s (bands at 78 k-points) to 22 s (bands at 320 k-points) on 16 vCPUs (AMD EPYC), summing to 55 s.", "BoltzTraP2, band interpolation and Boltzmann transport, 2 runs (10 atoms, 6 bands): 4 s (78 irreducible k-points) and 5 s (226 irreducible k-points) on 4 vCPUs (Intel Xeon).", "Together these used 15 vCPU-minutes."]}}